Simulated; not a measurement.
{"formula": "Ba2B6O9(OH)4", "space_group": "P2_1", "property": "relaxed structure and ground state", "method": {"name": "AM05", "program": "VASP 6.6.1", "in_general": "The crystal is relaxed with density functional theory in VASP, a plane-wave PAW code, using AM05, a GGA functional, with spin. DFT starts from a learned potential's guess (PET-MAD or PET-OMat) where that lies near the starting structure, and from the starting structure too where the guess goes far. A few collinear magnetic orders are tried wherever a moment survives, and the relaxation keeps the starting symmetry unless such an order lowers it. All this is at 0 K, for perfectly ordered crystals, without zero-point energy, spin–orbit coupling, a Hubbard U or long-range dispersion forces. VASP gives the energies, forces and stresses, and our own optimiser moves the atoms and the cell, with the stress corrected for the finite cutoff."}, "values": {"volume_Å3_per_atom": 9.97, "density_g_per_cm3": 3.67, "band_gap_eV": 5.51, "least_direct_gap_eV": 5.51, "magnetic_order": "none"}, "structure": {"cell": {"a": 6.848, "b": 8.727, "c": 8.499, "beta": 101.02}, "sites": [["Ba", "2a", 0.1936, 0, 0.2843], ["Ba", "2a", 0.2445, 0.1431, 0.7655], ["H", "2a", 0.1902, 0.8044, 0.6113], ["H", "2a", 0.3296, 0.5498, 0.7396], ["H", "2a", 0.3767, 0.8402, 0.0044], ["H", "2a", 0.4333, 0.2699, 0.2074], ["B", "2a", 0.0735, 0.3545, 0.0565], ["B", "2a", 0.0939, 0.3637, 0.3646], ["B", "2a", 0.1396, 0.6349, 0.0534], ["B", "2a", 0.3557, 0.5679, 0.4089], ["B", "2a", 0.3688, 0.4654, 0.9648], ["B", "2a", 0.4548, 0.2914, 0.4529], ["O", "2a", 0.008, 0.5156, 0.0338], ["O", "2a", 0.0399, 0.2924, 0.2057], ["O", "2a", 0.0605, 0.775, 0.0816], ["O", "2a", 0.0864, 0.8769, 0.5635], ["O", "2a", 0.162, 0.5265, 0.3592], ["O", "2a", 0.2471, 0.2694, 0.4668], ["O", "2a", 0.2703, 0.4667, 0.7936], ["O", "2a", 0.2828, 0.3385, 0.04], ["O", "2a", 0.3347, 0.6165, 0.0417], ["O", "2a", 0.4103, 0.7212, 0.4082], ["O", "2a", 0.4148, 0.949, 0.0133], ["O", "2a", 0.4943, 0.7193, 0.6917], ["O", "2a", 0.4978, 0.9594, 0.546]], "relaxed_in": "AM05", "starting_structure": "a measured one from the Crystallography Open Database", "before_relaxation": {"space_group": "P2_1", "cell": {"a": 6.828, "b": 8.706, "c": 8.441, "beta": 100.61}, "sites": [["Ba", "2a", 0.1963, 0, 0.2814], ["Ba", "2a", 0.2455, 0.1389, 0.7632], ["H", "2a", 0.159, 0.8218, 0.624], ["H", "2a", 0.297, 0.5288, 0.727], ["H", "2a", 0.3889, 0.854, 0.0228], ["H", "2a", 0.462, 0.2608, 0.221], ["B", "2a", 0.0717, 0.3537, 0.0576], ["B", "2a", 0.0959, 0.362, 0.3684], ["B", "2a", 0.1409, 0.6327, 0.0528], ["B", "2a", 0.3545, 0.5709, 0.4089], ["B", "2a", 0.3665, 0.4606, 0.962], ["B", "2a", 0.4591, 0.2935, 0.4518], ["O", "2a", 0.0081, 0.5165, 0.034], ["O", "2a", 0.0356, 0.294, 0.2084], ["O", "2a", 0.0648, 0.7745, 0.0808], ["O", "2a", 0.0788, 0.8725, 0.5539], ["O", "2a", 0.1614, 0.5272, 0.3617], ["O", "2a", 0.2514, 0.2695, 0.4657], ["O", "2a", 0.2666, 0.463, 0.7915], ["O", "2a", 0.2794, 0.3351, 0.0388], ["O", "2a", 0.3353, 0.6125, 0.0419], ["O", "2a", 0.4078, 0.7248, 0.4072], ["O", "2a", 0.4179, 0.9449, 0.0167], ["O", "2a", 0.4869, 0.7213, 0.6898], ["O", "2a", 0.4963, 0.963, 0.5476]]}}, "measured": ["Measured at an unlisted temperature: a = 6.828 Å, b = 8.706 Å, c = 8.441 Å and β = 100.61° (Wang et al., Inorganic Chemistry, 2012; COD 4328246). The relaxed volume is 1.1% larger. In the measured cell, the relaxed fractional coordinates put every atom but H within 0.10 Å of its measured place, and every H within 0.31 Å. A measured place of H is often rough, above all where it was found with X-rays, which hardly see H and put it too near the atom that it is bonded to."], "notes_on_the_results": {"notes": ["Relaxed Ba₂B₆O₉(OH)₄: space group P2_1, 50 atoms in the primitive cell, 9.97 Å³ per atom, 3.67 g/cm³", "Neighbours: Ba1 has 10 O at 2.66 to 3.13 Å [1 more O at 3.73 Å]. Ba2 has 11 O at 2.77 to 3.21 Å [1 more O at 3.66 Å]. H1 and H3 have 1 O at 0.98 Å, and face 1 O at 2.01 to 2.19 Å (O–H···O 157 to 166°). H2 has 1 O at 0.99 Å, and faces 1 O at 1.95 Å (O–H···O 164°). H4 has 1 O at 1.01 Å, and faces 1 O at 1.70 Å (O–H···O 172°). B1, B2, B5 and B6 have 4 O at 1.44 to 1.51 Å. B3 and B4 have 3 O at 1.36 to 1.39 Å. O1, O3, O6 and O10 have 2 B at 1.37 to 1.51 Å (118 to 122° apart) and 2 Ba at 2.66 to 3.09 Å. O2, O5, O8 and O9 have 2 B at 1.36 to 1.51 Å (112 to 127° apart) and 1 Ba at 2.79 to 3.04 Å. O4, O7 and O11 have 1 H at 0.98 to 0.99 Å, 1 B at 1.46 to 1.48 Å and 2 Ba at 2.78 to 3.13 Å. O12 has 1 H at 1.01 Å, 1 B at 1.48 Å and 1 Ba at 2.85 Å. O13 has 2 B at 1.38 and 1.50 Å (122° apart) and 2 Ba at 2.76 and 3.21 Å. The shortest Ba–B distance is 3.28 Å.", "DFT ends in this structure both from the starting structure and from a learned potential's guess.", "Elemental O couldn't be calculated in AM05, so there is no formation energy.", "Magnetism: no moments survive from a start with parallel spins.", "Band gap (AM05): 5.51 eV, direct, at Γ."]}, "run_times": {"this_calculation": ["The learned potential PET-MAD, first guess at the structure, which DFT may not use (50 atoms): 26 s on 4 vCPUs (AMD EPYC).", "VASP, AM05 single point, 3 runs (50 atoms): from 96 s (12 k-points, spin-polarised, light settings) to 3.6 min (40 k-points) on 32 vCPUs, summing to 8.3 min.", "The learned potential PET-OMat, finite-difference Hessian to precondition DFT's relaxation, 2 runs (50 atoms): 24 to 25 s each on 4 vCPUs (Intel Xeon).", "VASP, AM05 relaxation, 2 runs (50 atoms): 6.4 min (12 k-points, 5 steps) and 13 min (8 k-points, 15 steps) on 32 vCPUs.", "VASP, AM05 single point with band energies (50 atoms, 24 k-points, bands at 75 k-points): 8.4 min on 32 vCPUs (AMD EPYC).", "Together these used 19 vCPU-hours."]}}